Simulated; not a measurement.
{"material": "amorphous P₀.₈Nb₀.₂O₂.₅ on GaN", "family": "amorphous insulators on GaN and silicon carbide", "design": {"channel": "GaN", "host": "P", "guest": "Nb", "share": 0.2, "nitrogen": 0}, "what": "one periodic stack of amorphous P₀.₈Nb₀.₂O₂.₅ and GaN(0001), with two interfaces", "formula": "Ga120Nb6H18N120O84P24", "method": "Quenched from the melt with the learned potential PET-MAD, and partly relaxed in r²SCAN with the channel's inner planes held. The barriers use this stack's line-up, HSE06 edges for the channel, and dielectric-dependent PBE0 edges for the vibrating glass. The channel is two mirrored halves, whose backs are capped with hydrogen and face each other across a gap.", "check_against_measurements": {"summary": "Barriers for holes were compared with 18 photoemission values from three groups, mostly of simple oxides on GaN. A change of insulator within one group's values was 0.63 eV off, against 1.03 eV for predicting no change, but among the metal oxides alone it was hardly better than predicting no change. Barriers for electrons failed the same check (1.6 eV off, no better than no change), and oxynitrides, the interface's own dipole and the other properties are unchecked.", "properties": {"barrier for holes": {"bar": "missed, with an error in a change of 0.63 eV, where 0.5 was allowed and predicting no change gives 1.03", "least_change_taken_as_resolved": "0.65 eV"}}, "failed": {"barrier for electrons": "an error in a change of 1.63 eV, against a bar of 0.50 and 1.60 for predicting no change"}}, "known_limit": "Against 12 measured cases on GaN and SiC, ten of this method's conduction edges were within about 0.8 eV, as often high as low. MgO's was about 3 eV too low, and that of an oxide of Al and Ti 1.5 eV too high. So a change in the barrier for electrons between insulators was no better than predicting none.", "caveats": ["By our own rule, a cell is partly crystallised if its cations' strongest Bragg peak is over half a perfect crystal's. Glassy ones have 0.15 to 0.4 of it, and some lie between.", "The hybrid's gaps of these glasses can miss those of real films by about 2 eV either way. Silica's is 9.9 eV against a measured 8.9 (Afanas'ev and Stesmans, 2000), and MgO's barriers on GaN are 2.3 eV for holes and 0.1 for electrons, against a measured 1.2 and 2.8 (Supardan and colleagues, 2019)."], "quench_ps": 13.8, "partly_crystallised": false, "strongest_bragg_peak_of_the_cations": 0.371, "barriers_ev": {"electrons": 3.357, "holes": 0.345}, "r2scan_gap_at_one_k_point_ev": 0.133, "largest_force_left_ev_angstrom": 0.664, "structure_from_learned_potential": {"lattice_angstrom": [[9.567, 5.524, 0.0], [-9.567, 5.524, 0.0], [0.0, 0.0, 47.536]], "sites_fractional": [["Ga", 0.0021, 0.4956, 0.5866], ["Ga", 0.1553, 0.8194, 0.5918], ["Ga", 0.0, 0.9959, 0.5893], ["Ga", 0.1627, 0.3234, 0.5902], ["Ga", 0.3339, 0.6673, 0.5907], ["Ga", 0.3328, 0.1649, 0.5896], ["Ga", 0.4984, 0.5003, 0.5917], ["Ga", 0.6754, 0.8326, 0.5894], ["Ga", 0.5002, 0.0007, 0.5901], ["Ga", 0.6711, 0.3344, 0.5901], ["Ga", 0.8281, 0.6615, 0.5886], ["Ga", 0.8305, 0.1641, 0.5888], ["N", 0.1691, 0.6654, 0.5757], ["N", 0.3267, 0.9911, 0.5792], ["N", 0.1675, 0.1628, 0.5749], ["N", 0.3288, 0.4965, 0.5784], ["N", 0.5056, 0.8344, 0.5782], ["N", 0.502, 0.3338, 0.5782], ["N", 0.662, 0.6616, 0.5757], ["N", 0.8373, 0.0022, 0.5758], ["N", 0.665, 0.167, 0.5758], ["N", 0.8357, 0.4983, 0.5756], ["N", 0.9958, 0.8273, 0.5768], ["N", 0.9991, 0.3267, 0.5763], ["Ga", 0.1677, 0.6675, 0.5352], ["Ga", 0.3319, 0.9984, 0.5364], ["Ga", 0.1666, 0.1663, 0.535], ["Ga", 0.3326, 0.4995, 0.5363], ["Ga", 0.5011, 0.8335, 0.5361], ["Ga", 0.5006, 0.334, 0.5362], ["Ga", 0.6657, 0.6658, 0.5352], ["Ga", 0.8343, 0.0005, 0.5351], ["Ga", 0.6667, 0.1673, 0.5352], ["Ga", 0.8333, 0.4997, 0.5349], ["Ga", 0.9998, 0.8327, 0.5356], ["Ga", 0.0002, 0.3318, 0.5352], ["N", 0.0, 0.5, 0.5221], ["N", 0.1667, 0.8333, 0.5221], ["N", 0.0, 0.0, 0.5221], ["N", 0.1667, 0.3333, 0.5221], ["N", 0.3333, 0.6667, 0.5221], ["N", 0.3333, 0.1667, 0.5221], ["N", 0.5, 0.5, 0.5221], ["N", 0.6667, 0.8333, 0.5221], ["N", 0.5, 0.0, 0.5221], ["N", 0.6667, 0.3333, 0.5221], ["N", 0.8333, 0.6667, 0.5221], ["N", 0.8333, 0.1667, 0.5221], ["Ga", 0.0, 0.5, 0.481], ["Ga", 0.1667, 0.8333, 0.481], ["Ga", 0.0, 0.0, 0.481], ["Ga", 0.1667, 0.3333, 0.481], ["Ga", 0.3333, 0.6667, 0.481], ["Ga", 0.3333, 0.1667, 0.481], ["Ga", 0.5, 0.5, 0.481], ["Ga", 0.6667, 0.8333, 0.481], ["Ga", 0.5, 0.0, 0.481], ["Ga", 0.6667, 0.3333, 0.481], ["Ga", 0.8333, 0.6667, 0.481], ["Ga", 0.8333, 0.1667, 0.481], ["N", 0.1667, 0.6667, 0.4675], ["N", 0.3333, 1.0, 0.4675], ["N", 0.1667, 0.1667, 0.4675], ["N", 0.3333, 0.5, 0.4675], ["N", 0.5, 0.8333, 0.4675], ["N", 0.5, 0.3333, 0.4675], ["N", 0.6667, 0.6667, 0.4675], ["N", 0.8333, 1.0, 0.4675], ["N", 0.6667, 0.1667, 0.4675], ["N", 0.8333, 0.5, 0.4675], ["N", 0.0, 0.8333, 0.4675], ["N", 1.0, 0.3333, 0.4675], ["Ga", 0.1667, 0.6667, 0.4263], ["Ga", 0.3333, 1.0, 0.4263], ["Ga", 0.1667, 0.1667, 0.4263], ["Ga", 0.3333, 0.5, 0.4263], ["Ga", 0.5, 0.8333, 0.4263], ["Ga", 0.5, 0.3333, 0.4263], ["Ga", 0.6667, 0.6667, 0.4263], ["Ga", 0.8333, 1.0, 0.4263], ["Ga", 0.6667, 0.1667, 0.4263], ["Ga", 0.8333, 0.5, 0.4263], ["Ga", 0.0, 0.8333, 0.4263], ["Ga", 1.0, 0.3333, 0.4263], ["N", 0.0, 0.5, 0.4129], ["N", 0.1667, 0.8333, 0.4129], ["N", 0.0, 0.0, 0.4129], ["N", 0.1667, 0.3333, 0.4129], ["N", 0.3333, 0.6667, 0.4129], ["N", 0.3333, 0.1667, 0.4129], ["N", 0.5, 0.5, 0.4129], ["N", 0.6667, 0.8333, 0.4129], ["N", 0.5, 0.0, 0.4129], ["N", 0.6667, 0.3333, 0.4129], ["N", 0.8333, 0.6667, 0.4129], ["N", 0.8333, 0.1667, 0.4129], ["Ga", 0.0, 0.5, 0.3717], ["Ga", 0.1667, 0.8333, 0.3717], ["Ga", 0.0, 0.0, 0.3717], ["Ga", 0.1667, 0.3333, 0.3717], ["Ga", 0.3333, 0.6667, 0.3717], ["Ga", 0.3333, 0.1667, 0.3717], ["Ga", 0.5, 0.5, 0.3717], ["Ga", 0.6667, 0.8333, 0.3717], ["Ga", 0.5, 0.0, 0.3717], ["Ga", 0.6667, 0.3333, 0.3717], ["Ga", 0.8333, 0.6667, 0.3717], ["Ga", 0.8333, 0.1667, 0.3717], ["N", 0.1667, 0.6667, 0.3582], ["N", 0.3333, 1.0, 0.3582], ["N", 0.1667, 0.1667, 0.3582], ["N", 0.3333, 0.5, 0.3582], ["N", 0.5, 0.8333, 0.3582], ["N", 0.5, 0.3333, 0.3582], ["N", 0.6667, 0.6667, 0.3582], ["N", 0.8333, 1.0, 0.3582], ["N", 0.6667, 0.1667, 0.3582], ["N", 0.8333, 0.5, 0.3582], ["N", 0.0, 0.8333, 0.3582], ["N", 1.0, 0.3333, 0.3582], ["H", 0.3333, 1.0, 0.3368], ["H", 0.1667, 0.1667, 0.3368], ["H", 0.3333, 0.5, 0.3368], ["H", 0.5, 0.8333, 0.3368], ["H", 0.6667, 0.6667, 0.3368], ["H", 0.6667, 0.1667, 0.3368], ["H", 0.8333, 0.5, 0.3368], ["H", 0.0, 0.8333, 0.3368], ["H", 1.0, 0.3333, 0.3368], ["Ga", 0.9996, 0.4988, 0.0013], ["Ga", 0.1694, 0.8341, 0.0007], ["Ga", 0.002, 0.0007, 0.9984], ["Ga", 0.1677, 0.3313, 0.0027], ["Ga", 0.3334, 0.6626, 0.0001], ["Ga", 0.3351, 0.1634, 0.0009], ["Ga", 0.4982, 0.4982, 0.0007], ["Ga", 0.6636, 0.8304, 0.0007], ["Ga", 0.4994, 0.9984, 0.0028], ["Ga", 0.6708, 0.3355, 0.0002], ["Ga", 0.8351, 0.6644, 0.0006], ["Ga", 0.8296, 0.1616, 0.0002], ["N", 0.1681, 0.6657, 0.0128], ["N", 0.3332, 0.9984, 0.0155], ["N", 0.1687, 0.1643, 0.0135], ["N", 0.334, 0.4994, 0.0153], ["N", 0.4968, 0.8297, 0.0141], ["N", 0.5019, 0.3329, 0.0126], ["N", 0.6672, 0.6646, 0.0126], ["N", 0.8336, 0.9966, 0.0132], ["N", 0.6661, 0.1675, 0.0138], ["N", 0.8344, 0.4996, 0.0152], ["N", 0.001, 0.8334, 0.0124], ["N", 0.9973, 0.3292, 0.0129], ["Ga", 0.1674, 0.6669, 0.0545], ["Ga", 0.3331, 0.9998, 0.0556], ["Ga", 0.1669, 0.1656, 0.0547], ["Ga", 0.3339, 0.5005, 0.0555], ["Ga", 0.4993, 0.8323, 0.0551], ["Ga", 0.5005, 0.3333, 0.0544], ["Ga", 0.6669, 0.6664, 0.0544], ["Ga", 0.8339, 0.9995, 0.0544], ["Ga", 0.6669, 0.1674, 0.0549], ["Ga", 0.8333, 0.5, 0.0553], ["Ga", 0.0003, 0.8337, 0.0542], ["Ga", 0.9992, 0.3327, 0.0547], ["N", 0.0, 0.5, 0.0681], ["N", 0.1667, 0.8333, 0.0681], ["N", 0.0, 0.0, 0.0681], ["N", 0.1667, 0.3333, 0.0681], ["N", 0.3333, 0.6667, 0.0681], ["N", 0.3333, 0.1667, 0.0681], ["N", 0.5, 0.5, 0.0681], ["N", 0.6667, 0.8333, 0.0681], ["N", 0.5, 0.0, 0.0681], ["N", 0.6667, 0.3333, 0.0681], ["N", 0.8333, 0.6667, 0.0681], ["N", 0.8333, 0.1667, 0.0681], ["Ga", 0.0, 0.5, 0.1093], ["Ga", 0.1667, 0.8333, 0.1093], ["Ga", 0.0, 0.0, 0.1093], ["Ga", 0.1667, 0.3333, 0.1093], ["Ga", 0.3333, 0.6667, 0.1093], ["Ga", 0.3333, 0.1667, 0.1093], ["Ga", 0.5, 0.5, 0.1093], ["Ga", 0.6667, 0.8333, 0.1093], ["Ga", 0.5, 0.0, 0.1093], ["Ga", 0.6667, 0.3333, 0.1093], ["Ga", 0.8333, 0.6667, 0.1093], ["Ga", 0.8333, 0.1667, 0.1093], ["N", 0.1667, 0.6667, 0.1227], ["N", 0.3333, 1.0, 0.1227], ["N", 0.1667, 0.1667, 0.1227], ["N", 0.3333, 0.5, 0.1227], ["N", 0.5, 0.8333, 0.1227], ["N", 0.5, 0.3333, 0.1227], ["N", 0.6667, 0.6667, 0.1227], ["N", 0.8333, 1.0, 0.1227], ["N", 0.6667, 0.1667, 0.1227], ["N", 0.8333, 0.5, 0.1227], ["N", 0.0, 0.8333, 0.1227], ["N", 1.0, 0.3333, 0.1227], ["Ga", 0.1667, 0.6667, 0.1639], ["Ga", 0.3333, 1.0, 0.1639], ["Ga", 0.1667, 0.1667, 0.1639], ["Ga", 0.3333, 0.5, 0.1639], ["Ga", 0.5, 0.8333, 0.1639], ["Ga", 0.5, 0.3333, 0.1639], ["Ga", 0.6667, 0.6667, 0.1639], ["Ga", 0.8333, 1.0, 0.1639], ["Ga", 0.6667, 0.1667, 0.1639], ["Ga", 0.8333, 0.5, 0.1639], ["Ga", 0.0, 0.8333, 0.1639], ["Ga", 1.0, 0.3333, 0.1639], ["N", 0.0, 0.5, 0.1774], ["N", 0.1667, 0.8333, 0.1774], ["N", 0.0, 0.0, 0.1774], ["N", 0.1667, 0.3333, 0.1774], ["N", 0.3333, 0.6667, 0.1774], ["N", 0.3333, 0.1667, 0.1774], ["N", 0.5, 0.5, 0.1774], ["N", 0.6667, 0.8333, 0.1774], ["N", 0.5, 0.0, 0.1774], ["N", 0.6667, 0.3333, 0.1774], ["N", 0.8333, 0.6667, 0.1774], ["N", 0.8333, 0.1667, 0.1774], ["Ga", 0.0, 0.5, 0.2185], ["Ga", 0.1667, 0.8333, 0.2185], ["Ga", 0.0, 0.0, 0.2185], ["Ga", 0.1667, 0.3333, 0.2185], ["Ga", 0.3333, 0.6667, 0.2185], ["Ga", 0.3333, 0.1667, 0.2185], ["Ga", 0.5, 0.5, 0.2185], ["Ga", 0.6667, 0.8333, 0.2185], ["Ga", 0.5, 0.0, 0.2185], ["Ga", 0.6667, 0.3333, 0.2185], ["Ga", 0.8333, 0.6667, 0.2185], ["Ga", 0.8333, 0.1667, 0.2185], ["N", 0.1667, 0.6667, 0.232], ["N", 0.3333, 1.0, 0.232], ["N", 0.1667, 0.1667, 0.232], ["N", 0.3333, 0.5, 0.232], ["N", 0.5, 0.8333, 0.232], ["N", 0.5, 0.3333, 0.232], ["N", 0.6667, 0.6667, 0.232], ["N", 0.8333, 1.0, 0.232], ["N", 0.6667, 0.1667, 0.232], ["N", 0.8333, 0.5, 0.232], ["N", 0.0, 0.8333, 0.232], ["N", 1.0, 0.3333, 0.232], ["H", 0.3333, 1.0, 0.2535], ["H", 0.1667, 0.1667, 0.2535], ["H", 0.3333, 0.5, 0.2535], ["H", 0.5, 0.8333, 0.2535], ["H", 0.6667, 0.6667, 0.2535], ["H", 0.6667, 0.1667, 0.2535], ["H", 0.8333, 0.5, 0.2535], ["H", 0.0, 0.8333, 0.2535], ["H", 1.0, 0.3333, 0.2535], ["O", 0.1964, 0.3534, 0.9643], ["O", 0.2298, 0.2026, 0.9174], ["P", 0.8458, 0.5056, 0.9518], ["Nb", 0.5008, 0.5529, 0.6683], ["O", 0.8099, 0.1773, 0.7179], ["O", 0.6286, 0.3183, 0.8018], ["P", 0.2154, 0.2666, 0.6912], ["O", 0.5994, 0.4908, 0.8418], ["P", 0.2128, 0.2385, 0.8076], ["P", 0.6643, 0.0714, 0.7042], ["P", 0.3241, 0.4833, 0.9526], ["O", 0.9891, 0.7597, 0.9024], ["P", 0.814, 0.1929, 0.7521], ["O", 0.7979, 0.1499, 0.6277], ["O", 0.5751, 0.9994, 0.9102], ["O", 0.7778, 0.1196, 0.963], ["O", 0.7128, 0.3718, 0.9615], ["O", 0.9931, 0.2232, 0.9255], ["O", 0.4766, 0.9884, 0.9633], ["O", 0.8537, 0.3036, 0.8086], ["O", 0.8509, 0.605, 0.8264], ["P", 0.0836, 0.1919, 0.8588], ["O", 0.3933, 0.6491, 0.673], ["O", 0.4699, 0.1233, 0.7641], ["Nb", 0.057, 0.3642, 0.8015], ["Nb", 0.4424, 0.1212, 0.8056], ["P", 0.5769, 0.2164, 0.7426], ["O", 0.3502, 0.9945, 0.9199], ["O", 0.4103, 0.9671, 0.8699], ["O", 0.3128, 0.4651, 0.9196], ["O", 0.0256, 0.4864, 0.6251], ["O", 0.6022, 0.1084, 0.8198], ["O", 0.5482, 0.202, 0.8963], ["P", 0.3267, 0.7303, 0.6601], ["P", 0.4737, 0.0405, 0.8957], ["P", 0.7509, 0.8757, 0.654], ["O", 0.6818, 0.1379, 0.6732], ["O", 0.4923, 0.5315, 0.6298], ["O", 0.7469, 0.7558, 0.8482], ["P", 0.3476, 0.9969, 0.9522], ["O", 0.3696, 0.8693, 0.6708], ["Nb", 0.0105, 0.0794, 0.923], ["O", 0.3162, 0.1984, 0.7964], ["O", 0.0785, 0.1922, 0.7908], ["O", 0.1049, 0.2756, 0.7056], ["O", 0.1336, 0.2597, 0.6278], ["O", 0.5356, 0.0585, 0.6281], ["O", 0.9019, 0.5462, 0.661], ["O", 0.6127, 0.9238, 0.7062], ["O", 0.9882, 0.5556, 0.8752], ["O", 0.4425, 0.3799, 0.8911], ["O", 0.4602, 0.4887, 0.9619], ["P", 0.7524, 0.4968, 0.6456], ["O", 0.2126, 0.8686, 0.9623], ["O", 0.3223, 0.2497, 0.7118], ["O", 0.8078, 0.9438, 0.9189], ["O", 0.1634, 0.1336, 0.6706], ["O", 0.0635, 0.0039, 0.6261], ["O", 0.2426, 0.6233, 0.8749], ["O", 0.9776, 0.5073, 0.9628], ["P", 0.9107, 0.6147, 0.8932], ["O", 0.8406, 0.6356, 0.9618], ["O", 0.722, 0.3199, 0.8505], ["O", 0.9591, 0.2965, 0.7614], ["O", 0.3331, 0.7713, 0.765], ["O", 0.2015, 0.329, 0.8762], ["P", 0.6604, 0.0681, 0.6435], ["O", 0.2534, 0.39, 0.8141], ["O", 0.8689, 0.988, 0.6687], ["O", 0.5563, 0.3375, 0.7329], ["O", 0.3851, 0.4009, 0.7567], ["P", 0.1299, 0.6054, 0.8564], ["O", 0.3165, 0.3834, 0.6712], ["O", 0.7848, 0.6176, 0.626], ["O", 0.02, 0.0741, 0.8796], ["O", 0.0824, 0.4985, 0.8326], ["O", 0.5051, 0.5055, 0.7095], ["P", 0.2976, 0.3375, 0.9011], ["O", 0.6696, 0.7354, 0.6695], ["O", 0.1561, 0.6278, 0.6669], ["O", 0.154, 0.7473, 0.8428], ["O", 0.0163, 0.022, 0.9605], ["O", 0.7085, 0.3616, 0.6291], ["O", 0.7696, 0.8452, 0.6229], ["O", 0.6478, 0.4772, 0.6679], ["O", 0.6226, 0.8247, 0.9629], ["P", 0.1831, 0.6671, 0.7653], ["O", 0.3326, 0.7155, 0.6277], ["O", 0.3177, 0.1857, 0.6282], ["O", 0.3231, 0.6166, 0.961], ["O", 0.4402, 0.2054, 0.8433], ["O", 0.0909, 0.6257, 0.7405], ["Nb", 0.5662, 0.3403, 0.8657], ["O", 0.1574, 0.522, 0.7803], ["O", 0.3585, 0.1334, 0.9629], ["P", 0.0455, 0.6048, 0.6444], ["P", 0.7136, 0.2708, 0.8195], ["O", 0.7235, 0.0596, 0.7658], ["O", 0.5606, 0.1237, 0.7165], ["P", 0.7526, 0.6291, 0.843], ["O", 0.1754, 0.1607, 0.838], ["O", 0.0822, 0.7389, 0.6285], ["O", 0.107, 0.7095, 0.7907], ["O", 0.8518, 0.5017, 0.9192], ["O", 0.766, 0.5627, 0.8785], ["O", 0.7305, 0.2865, 0.7522], ["O", 0.9981, 0.2368, 0.8428], ["Nb", 0.6836, 0.9734, 0.9386], ["P", 0.1692, 0.1478, 0.6377], ["O", 0.6264, 0.915, 0.6482], ["P", 0.1413, 0.8169, 0.8145], ["P", 0.4353, 0.3823, 0.7298], ["O", 0.3038, 0.9363, 0.81], ["O", 0.0592, 0.8857, 0.8168]]}, "structure_after_r2scan": {"lattice_angstrom": [[9.567, 5.524, 0.0], [-9.567, 5.524, 0.0], [0.0, 0.0, 47.536]], "sites_fractional": [["Ga", 0.0038, 0.4988, 0.5869], ["Ga", 0.1577, 0.8223, 0.5918], ["Ga", 0.0005, 0.998, 0.5901], ["Ga", 0.1635, 0.3262, 0.5901], ["Ga", 0.3357, 0.6702, 0.591], ["Ga", 0.3335, 0.1676, 0.5901], ["Ga", 0.5002, 0.5036, 0.5918], ["Ga", 0.6771, 0.8349, 0.5894], ["Ga", 0.5016, 0.003, 0.5904], ["Ga", 0.6726, 0.3373, 0.5904], ["Ga", 0.8301, 0.6647, 0.5885], ["Ga", 0.8315, 0.1672, 0.5891], ["N", 0.1708, 0.668, 0.5756], ["N", 0.3286, 0.9945, 0.5792], ["N", 0.1683, 0.1648, 0.5751], ["N", 0.3301, 0.4991, 0.5784], ["N", 0.5075, 0.8371, 0.5781], ["N", 0.5032, 0.3363, 0.5783], ["N", 0.6643, 0.6645, 0.5755], ["N", 0.8391, 0.0059, 0.5758], ["N", 0.6662, 0.17, 0.5758], ["N", 0.8373, 0.5008, 0.5756], ["N", 0.998, 0.8307, 0.5769], ["N", 0.9999, 0.3296, 0.5763], ["Ga", 0.1678, 0.6677, 0.5353], ["Ga", 0.332, 0.9988, 0.5366], ["Ga", 0.1667, 0.1664, 0.5352], ["Ga", 0.3327, 0.4999, 0.5365], ["Ga", 0.5014, 0.834, 0.5362], ["Ga", 0.5007, 0.3343, 0.5364], ["Ga", 0.6659, 0.6661, 0.5352], ["Ga", 0.8347, 0.0012, 0.5353], ["Ga", 0.6668, 0.1676, 0.5353], ["Ga", 0.8334, 0.5, 0.5351], ["Ga", 0.0, 0.8333, 0.5358], ["Ga", 0.0001, 0.3321, 0.5353], ["N", 0.0, 0.5, 0.5221], ["N", 0.1667, 0.8333, 0.5221], ["N", 0.0, 0.0, 0.5221], ["N", 0.1667, 0.3333, 0.5221], ["N", 0.3333, 0.6667, 0.5221], ["N", 0.3333, 0.1667, 0.5221], ["N", 0.5, 0.5, 0.5221], ["N", 0.6667, 0.8333, 0.5221], ["N", 0.5, 0.0, 0.5221], ["N", 0.6667, 0.3333, 0.5221], ["N", 0.8333, 0.6667, 0.5221], ["N", 0.8333, 0.1667, 0.5221], ["Ga", 0.0, 0.5, 0.481], ["Ga", 0.1667, 0.8333, 0.481], ["Ga", 0.0, 0.0, 0.481], ["Ga", 0.1667, 0.3333, 0.481], ["Ga", 0.3333, 0.6667, 0.481], ["Ga", 0.3333, 0.1667, 0.481], ["Ga", 0.5, 0.5, 0.481], ["Ga", 0.6667, 0.8333, 0.481], ["Ga", 0.5, 0.0, 0.481], ["Ga", 0.6667, 0.3333, 0.481], ["Ga", 0.8333, 0.6667, 0.481], ["Ga", 0.8333, 0.1667, 0.481], ["N", 0.1667, 0.6667, 0.4675], ["N", 0.3333, 1.0, 0.4675], ["N", 0.1667, 0.1667, 0.4675], ["N", 0.3333, 0.5, 0.4675], ["N", 0.5, 0.8333, 0.4675], ["N", 0.5, 0.3333, 0.4675], ["N", 0.6667, 0.6667, 0.4675], ["N", 0.8333, 1.0, 0.4675], ["N", 0.6667, 0.1667, 0.4675], ["N", 0.8333, 0.5, 0.4675], ["N", 0.0, 0.8333, 0.4675], ["N", 1.0, 0.3333, 0.4675], ["Ga", 0.1667, 0.6667, 0.4263], ["Ga", 0.3333, 1.0, 0.4263], ["Ga", 0.1667, 0.1667, 0.4263], ["Ga", 0.3333, 0.5, 0.4263], ["Ga", 0.5, 0.8333, 0.4263], ["Ga", 0.5, 0.3333, 0.4263], ["Ga", 0.6667, 0.6667, 0.4263], ["Ga", 0.8333, 1.0, 0.4263], ["Ga", 0.6667, 0.1667, 0.4263], ["Ga", 0.8333, 0.5, 0.4263], ["Ga", 0.0, 0.8333, 0.4263], ["Ga", 1.0, 0.3333, 0.4263], ["N", 0.0, 0.5, 0.4129], ["N", 0.1667, 0.8333, 0.4129], ["N", 0.0, 0.0, 0.4129], ["N", 0.1667, 0.3333, 0.4129], ["N", 0.3333, 0.6667, 0.4129], ["N", 0.3333, 0.1667, 0.4129], ["N", 0.5, 0.5, 0.4129], ["N", 0.6667, 0.8333, 0.4129], ["N", 0.5, 0.0, 0.4129], ["N", 0.6667, 0.3333, 0.4129], ["N", 0.8333, 0.6667, 0.4129], ["N", 0.8333, 0.1667, 0.4129], ["Ga", 0.0, 0.5, 0.3717], ["Ga", 0.1667, 0.8333, 0.3717], ["Ga", 0.0, 0.0, 0.3717], ["Ga", 0.1667, 0.3333, 0.3717], ["Ga", 0.3333, 0.6667, 0.3717], ["Ga", 0.3333, 0.1667, 0.3717], ["Ga", 0.5, 0.5, 0.3717], ["Ga", 0.6667, 0.8333, 0.3717], ["Ga", 0.5, 0.0, 0.3717], ["Ga", 0.6667, 0.3333, 0.3717], ["Ga", 0.8333, 0.6667, 0.3717], ["Ga", 0.8333, 0.1667, 0.3717], ["N", 0.1667, 0.6667, 0.3582], ["N", 0.3333, 1.0, 0.3582], ["N", 0.1667, 0.1667, 0.3582], ["N", 0.3333, 0.5, 0.3582], ["N", 0.5, 0.8333, 0.3582], ["N", 0.5, 0.3333, 0.3582], ["N", 0.6667, 0.6667, 0.3582], ["N", 0.8333, 1.0, 0.3582], ["N", 0.6667, 0.1667, 0.3582], ["N", 0.8333, 0.5, 0.3582], ["N", 0.0, 0.8333, 0.3582], ["N", 1.0, 0.3333, 0.3582], ["H", 0.3333, 1.0, 0.3368], ["H", 0.1667, 0.1667, 0.3368], ["H", 0.3333, 0.5, 0.3368], ["H", 0.5, 0.8333, 0.3368], ["H", 0.6667, 0.6667, 0.3368], ["H", 0.6667, 0.1667, 0.3368], ["H", 0.8333, 0.5, 0.3368], ["H", 0.0, 0.8333, 0.3368], ["H", 1.0, 0.3333, 0.3368], ["Ga", 0.9989, 0.4991, 0.0018], ["Ga", 0.1675, 0.835, 0.0004], ["Ga", 0.0003, 0.0029, 0.9973], ["Ga", 0.1669, 0.3326, 0.0025], ["Ga", 0.3323, 0.6648, 0.0005], ["Ga", 0.3339, 0.1651, 0.0008], ["Ga", 0.4972, 0.5002, 0.0], ["Ga", 0.6623, 0.8324, 0.9995], ["Ga", 0.4975, 0.9995, 0.0021], ["Ga", 0.6703, 0.3364, 1.0], ["Ga", 0.8343, 0.6647, 0.0], ["Ga", 0.8274, 0.1626, 0.9997], ["N", 0.1669, 0.6675, 0.0132], ["N", 0.332, 0.9996, 0.0154], ["N", 0.1675, 0.1654, 0.0134], ["N", 0.3337, 0.501, 0.0154], ["N", 0.4963, 0.832, 0.0141], ["N", 0.5012, 0.3349, 0.0124], ["N", 0.6667, 0.6666, 0.0121], ["N", 0.8317, 0.9977, 0.0128], ["N", 0.6639, 0.1679, 0.0138], ["N", 0.8334, 0.5005, 0.0154], ["N", 0.9996, 0.8351, 0.0121], ["N", 0.9963, 0.3292, 0.0131], ["Ga", 0.1672, 0.6673, 0.0545], ["Ga", 0.3332, 0.9999, 0.0554], ["Ga", 0.1665, 0.1656, 0.0545], ["Ga", 0.3339, 0.5006, 0.0554], ["Ga", 0.4995, 0.8329, 0.0548], ["Ga", 0.5004, 0.3337, 0.0541], ["Ga", 0.6668, 0.6668, 0.054], ["Ga", 0.8335, 0.9995, 0.0539], ["Ga", 0.6665, 0.1673, 0.0547], ["Ga", 0.833, 0.5001, 0.0554], ["Ga", 0.9999, 0.8341, 0.0538], ["Ga", 0.9989, 0.3324, 0.0546], ["N", 0.0, 0.5, 0.0681], ["N", 0.1667, 0.8333, 0.0681], ["N", 0.0, 0.0, 0.0681], ["N", 0.1667, 0.3333, 0.0681], ["N", 0.3333, 0.6667, 0.0681], ["N", 0.3333, 0.1667, 0.0681], ["N", 0.5, 0.5, 0.0681], ["N", 0.6667, 0.8333, 0.0681], ["N", 0.5, 0.0, 0.0681], ["N", 0.6667, 0.3333, 0.0681], ["N", 0.8333, 0.6667, 0.0681], ["N", 0.8333, 0.1667, 0.0681], ["Ga", 0.0, 0.5, 0.1093], ["Ga", 0.1667, 0.8333, 0.1093], ["Ga", 0.0, 0.0, 0.1093], ["Ga", 0.1667, 0.3333, 0.1093], ["Ga", 0.3333, 0.6667, 0.1093], ["Ga", 0.3333, 0.1667, 0.1093], ["Ga", 0.5, 0.5, 0.1093], ["Ga", 0.6667, 0.8333, 0.1093], ["Ga", 0.5, 0.0, 0.1093], ["Ga", 0.6667, 0.3333, 0.1093], ["Ga", 0.8333, 0.6667, 0.1093], ["Ga", 0.8333, 0.1667, 0.1093], ["N", 0.1667, 0.6667, 0.1227], ["N", 0.3333, 1.0, 0.1227], ["N", 0.1667, 0.1667, 0.1227], ["N", 0.3333, 0.5, 0.1227], ["N", 0.5, 0.8333, 0.1227], ["N", 0.5, 0.3333, 0.1227], ["N", 0.6667, 0.6667, 0.1227], ["N", 0.8333, 1.0, 0.1227], ["N", 0.6667, 0.1667, 0.1227], ["N", 0.8333, 0.5, 0.1227], ["N", 0.0, 0.8333, 0.1227], ["N", 1.0, 0.3333, 0.1227], ["Ga", 0.1667, 0.6667, 0.1639], ["Ga", 0.3333, 1.0, 0.1639], ["Ga", 0.1667, 0.1667, 0.1639], ["Ga", 0.3333, 0.5, 0.1639], ["Ga", 0.5, 0.8333, 0.1639], ["Ga", 0.5, 0.3333, 0.1639], ["Ga", 0.6667, 0.6667, 0.1639], ["Ga", 0.8333, 1.0, 0.1639], ["Ga", 0.6667, 0.1667, 0.1639], ["Ga", 0.8333, 0.5, 0.1639], ["Ga", 0.0, 0.8333, 0.1639], ["Ga", 1.0, 0.3333, 0.1639], ["N", 0.0, 0.5, 0.1774], ["N", 0.1667, 0.8333, 0.1774], ["N", 0.0, 0.0, 0.1774], ["N", 0.1667, 0.3333, 0.1774], ["N", 0.3333, 0.6667, 0.1774], ["N", 0.3333, 0.1667, 0.1774], ["N", 0.5, 0.5, 0.1774], ["N", 0.6667, 0.8333, 0.1774], ["N", 0.5, 0.0, 0.1774], ["N", 0.6667, 0.3333, 0.1774], ["N", 0.8333, 0.6667, 0.1774], ["N", 0.8333, 0.1667, 0.1774], ["Ga", 0.0, 0.5, 0.2185], ["Ga", 0.1667, 0.8333, 0.2185], ["Ga", 0.0, 0.0, 0.2185], ["Ga", 0.1667, 0.3333, 0.2185], ["Ga", 0.3333, 0.6667, 0.2185], ["Ga", 0.3333, 0.1667, 0.2185], ["Ga", 0.5, 0.5, 0.2185], ["Ga", 0.6667, 0.8333, 0.2185], ["Ga", 0.5, 0.0, 0.2185], ["Ga", 0.6667, 0.3333, 0.2185], ["Ga", 0.8333, 0.6667, 0.2185], ["Ga", 0.8333, 0.1667, 0.2185], ["N", 0.1667, 0.6667, 0.232], ["N", 0.3333, 1.0, 0.232], ["N", 0.1667, 0.1667, 0.232], ["N", 0.3333, 0.5, 0.232], ["N", 0.5, 0.8333, 0.232], ["N", 0.5, 0.3333, 0.232], ["N", 0.6667, 0.6667, 0.232], ["N", 0.8333, 1.0, 0.232], ["N", 0.6667, 0.1667, 0.232], ["N", 0.8333, 0.5, 0.232], ["N", 0.0, 0.8333, 0.232], ["N", 1.0, 0.3333, 0.232], ["H", 0.3333, 1.0, 0.2535], ["H", 0.1667, 0.1667, 0.2535], ["H", 0.3333, 0.5, 0.2535], ["H", 0.5, 0.8333, 0.2535], ["H", 0.6667, 0.6667, 0.2535], ["H", 0.6667, 0.1667, 0.2535], ["H", 0.8333, 0.5, 0.2535], ["H", 0.0, 0.8333, 0.2535], ["H", 1.0, 0.3333, 0.2535], ["O", 0.1973, 0.3594, 0.9645], ["O", 0.2169, 0.2168, 0.9159], ["P", 0.8478, 0.5025, 0.9519], ["Nb", 0.5119, 0.5658, 0.6683], ["O", 0.7997, 0.1753, 0.7183], ["O", 0.6086, 0.3375, 0.7987], ["P", 0.2163, 0.2909, 0.6895], ["O", 0.5648, 0.4919, 0.838], ["P", 0.1959, 0.2576, 0.8073], ["P", 0.6576, 0.0652, 0.7045], ["P", 0.322, 0.4921, 0.9528], ["O", 0.9369, 0.7492, 0.9019], ["P", 0.8025, 0.1969, 0.7526], ["O", 0.7988, 0.1602, 0.6278], ["O", 0.5649, 0.0141, 0.9092], ["O", 0.7684, 0.1253, 0.963], ["O", 0.7128, 0.3699, 0.9617], ["O", 0.9867, 0.2429, 0.9275], ["O", 0.4693, 0.9905, 0.9625], ["O", 0.8393, 0.3325, 0.8049], ["O", 0.809, 0.6277, 0.8184], ["P", 0.0679, 0.2181, 0.8587], ["O", 0.4024, 0.6602, 0.6719], ["O", 0.4481, 0.1288, 0.7626], ["Nb", 0.0439, 0.3897, 0.8], ["Nb", 0.4234, 0.1369, 0.8054], ["P", 0.558, 0.2068, 0.7408], ["O", 0.3378, 0.9986, 0.9195], ["O", 0.3946, 0.9749, 0.8688], ["O", 0.3061, 0.4801, 0.92], ["O", 0.0319, 0.4936, 0.6251], ["O", 0.5918, 0.1301, 0.8159], ["O", 0.5275, 0.21, 0.8948], ["P", 0.3337, 0.7408, 0.6599], ["P", 0.459, 0.0488, 0.8945], ["P", 0.7586, 0.8865, 0.6532], ["O", 0.677, 0.1373, 0.6735], ["O", 0.5041, 0.5469, 0.6292], ["O", 0.6781, 0.7548, 0.8392], ["P", 0.3392, 0.9992, 0.9517], ["O", 0.3748, 0.879, 0.6706], ["Nb", 0.0003, 0.0984, 0.9228], ["O", 0.2962, 0.2139, 0.7959], ["O", 0.0613, 0.2102, 0.7909], ["O", 0.1047, 0.3166, 0.6973], ["O", 0.135, 0.2659, 0.6277], ["O", 0.537, 0.064, 0.6279], ["O", 0.9082, 0.5533, 0.6611], ["O", 0.6179, 0.9199, 0.7045], ["O", 0.9455, 0.5617, 0.8703], ["O", 0.4257, 0.3947, 0.889], ["O", 0.4596, 0.4988, 0.9614], ["P", 0.7597, 0.5058, 0.6457], ["O", 0.2058, 0.8701, 0.9621], ["O", 0.3015, 0.2745, 0.7151], ["O", 0.7966, 0.966, 0.9179], ["O", 0.1667, 0.1487, 0.6713], ["O", 0.0671, 0.0108, 0.6268], ["O", 0.2046, 0.6469, 0.8755], ["O", 0.9777, 0.5031, 0.9637], ["P", 0.8714, 0.6034, 0.8934], ["O", 0.8418, 0.6328, 0.9618], ["O", 0.7073, 0.3405, 0.847], ["O", 0.9476, 0.3073, 0.7599], ["O", 0.3131, 0.7942, 0.7657], ["O", 0.1855, 0.3526, 0.8767], ["P", 0.6618, 0.0743, 0.6436], ["O", 0.2412, 0.4119, 0.8122], ["O", 0.8763, 0.0033, 0.667], ["O", 0.5389, 0.3202, 0.7257], ["O", 0.4322, 0.4276, 0.7587], ["P", 0.0973, 0.6252, 0.8552], ["O", 0.3318, 0.3924, 0.6692], ["O", 0.7939, 0.6265, 0.626], ["O", 0.0009, 0.0994, 0.8792], ["O", 0.0688, 0.5266, 0.8305], ["O", 0.5113, 0.515, 0.7085], ["P", 0.2845, 0.3538, 0.9001], ["O", 0.6824, 0.7475, 0.669], ["O", 0.1636, 0.6364, 0.6668], ["O", 0.1141, 0.7662, 0.8423], ["O", 0.0089, 0.0315, 0.9598], ["O", 0.7135, 0.3702, 0.6292], ["O", 0.7772, 0.8536, 0.6222], ["O", 0.6552, 0.4879, 0.6678], ["O", 0.6172, 0.8311, 0.9622], ["P", 0.1634, 0.6933, 0.7639], ["O", 0.3377, 0.7289, 0.6273], ["O", 0.3188, 0.1917, 0.6285], ["O", 0.3187, 0.6234, 0.9618], ["O", 0.4289, 0.2154, 0.842], ["O", 0.0723, 0.6532, 0.7392], ["Nb", 0.5578, 0.3566, 0.8658], ["O", 0.1362, 0.5426, 0.7782], ["O", 0.3503, 0.1352, 0.9627], ["P", 0.0519, 0.6119, 0.6446], ["P", 0.6972, 0.2941, 0.816], ["O", 0.7182, 0.0644, 0.7669], ["O", 0.5448, 0.1024, 0.717], ["P", 0.6911, 0.6371, 0.8297], ["O", 0.1612, 0.1863, 0.8383], ["O", 0.0862, 0.7446, 0.6284], ["O", 0.0841, 0.7309, 0.7898], ["O", 0.8616, 0.4998, 0.9199], ["O", 0.7151, 0.5235, 0.8853], ["O", 0.7113, 0.2819, 0.7509], ["O", 0.9845, 0.2651, 0.8425], ["Nb", 0.6677, 0.9818, 0.9384], ["P", 0.1712, 0.1556, 0.6384], ["O", 0.6312, 0.921, 0.6468], ["P", 0.1177, 0.8396, 0.8133], ["P", 0.4438, 0.3947, 0.7297], ["O", 0.2811, 0.9531, 0.8101], ["O", 0.0389, 0.9126, 0.814]]}, "definitions": "The barrier for holes is the channel's valence edge less the insulator's, and that for electrons is the insulator's conduction edge less the channel's. By our own rule, the glass's valence edge passes over one filled level for every 20 anions, which in oxides usually puts it 0.2 to 0.7 eV under the highest, and with nitrogen can put it further. Its conduction edge passes over up to as many empty levels that are spread over fewer than ten atoms.", "run_times": ["r²SCAN and HSE06 on the channel's crystal (4 atoms): 11 s on 16 vCPUs (Intel Xeon).", "melt, quench and vibrations of the glass with PET-MAD, 6 runs (105 atoms): 2,939 to 4,250 s each on 4 vCPUs (AMD EPYC).", "r²SCAN relaxation of the glass in the DFT code, 6 runs (105 atoms): 269 to 955 s each on 16 vCPUs (Intel Xeon).", "levels of the glass in the DFT code, once with HSE06 and twice with dielectric-dependent PBE0, 6 runs (105 atoms): 385 to 1,620 s each on 16 vCPUs (Intel Xeon).", "melt and quench of the insulator on the channel with PET-MAD, 10 runs (282 atoms): 523 to 1,828 s each on 16 vCPUs (AMD EPYC, Intel Xeon).", "r²SCAN relaxation of the stack in the DFT code, 10 runs (372 atoms): 819 to 1,743 s each on 16 vCPUs (Intel Xeon)."]}